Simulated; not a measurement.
{"formula": "KAs4O6I", "space_group": "P6/mmm", "property": "dielectric response", "method": {"name": "r²SCAN perturbation theory for the field, and r²SCAN+rVV10 finite displacements for the vibrations, at 0 K", "program": "dft", "known_error": "In our tests against measurements, in r²SCAN, electronic permittivities of main-group and closed-shell compounds were typically 4% too high (65 crystals), and static ones under 20 were 4% off (85, mostly measured at room temperature)."}, "notes": ["The indices and the reflectance, at normal incidence, hold well below the gap and above the vibrations, and the polarisability is by Clausius and Mossotti's relation. A single permittivity is a mean over directions, and the single index and the reflectance follow from the mean electronic permittivity. The principal indices are listed lowest first, and the birefringence is their spread.", "Tensors have x along a and y in the plane of a and b, and a Born tensor is that of the atom at its site's listed position, with a row for each direction of the field.", "The listed frequencies are harmonic, at Γ and transverse, with each degenerate set given once. Stability away from Γ wasn't calculated.", "The values leave out spin–orbit coupling.", "The remaining notes are on the crystal's structure and ground state.", "The gap in r²SCAN+rVV10 is typically 20 to 30% too narrow, by our tests."], "structure": {"cell": {"a": 5.276, "c": 9.009}, "sites": [["K", "1a", 0, 0, 0], ["As", "4h", "1/3", "2/3", 0.2837], ["O", "6i", 0.5, 0, 0.1755], ["I", "1b", 0, 0, 0.5]], "relaxed_in": "r²SCAN+rVV10", "starting_structure": "a measured one from the Crystallography Open Database"}, "values": {"static_permittivity": 10.1, "electronic_permittivity": 4.1, "ionic_permittivity": 6.01, "refractive_index": 2.02, "principal_refractive_indices": [1.762, 2.143, 2.143], "birefringence": 0.381, "reflectance_below_the_gap": 0.115, "electronic_polarisability_Å3_per_formula_unit": 26.3, "static_permittivity_tensor": [[11.6, 0, 0], [0, 11.6, 0], [0, 0, 7.14]], "electronic_permittivity_tensor": [[4.59, 0, 0], [0, 4.59, 0], [0, 0, 3.1]], "born_charges_e": [{"site": "K", "mean": 1.36, "tensor": [[1.18, 0, 0], [0, 1.18, 0], [0, 0, 1.73]]}, {"site": "As", "mean": 3.12, "tensor": [[3.8, 0, 0], [0, 3.8, 0], [0, 0, 1.75]]}, {"site": "O", "mean": -2.05, "tensor": [[-0.91, 0, 0], [0, -3.96, 0], [0, 0, -1.26]]}, {"site": "I", "mean": -1.57, "tensor": [[-1.78, 0, 0], [0, -1.78, 0], [0, 0, -1.13]]}], "infrared_active_frequencies_cm-1": [64, 76, 87, 120, 301, 560, 634], "permittivity_that_each_adds": [0.95, 2.06, 0.03, 0.25, 1.01, 1.56, 0.14], "other_optical_frequencies_cm-1": [45, 82, 89, 93, 179, 185, 221, 231, 300, 527, 543, 559, 680, 785, 792], "highest_polar_longitudinal_frequency_cm-1": 699}, "ground_state": {"method": "r²SCAN+rVV10", "program": "dft", "energy_above_hull_meV_per_atom": 0, "magnetic_order": "none"}, "notes_on_the_results": {"notes": ["Of the 6.01 that the ions add to the mean permittivity, 2.06 comes from the vibration at 76 cm⁻¹ (kinetic energy 59% K and 39% I), 1.56 from that at 560 cm⁻¹ (91% O) and 1.01 from that at 301 cm⁻¹ (85% O and 15% As). The lowest vibration that adds 0.1 or more is at 64 cm⁻¹ (66% I and 25% K), and adds 0.95. The polar vibrations' mean frequency, weighted by what each adds and taken over inverse squares, is 98 cm⁻¹.", "The lowest optical vibration's kinetic energy is 76% As and 24% O, and the highest one's 95% O.", "The structure's symmetry forbids piezoelectricity."]}, "run_times": {"this_property": ["r²SCAN+rVV10 finite-difference Γ-point phonons with their ground state (12 atoms, 75 k-points): 28 s on 16 vCPUs (AMD EPYC).", "r²SCAN DFPT permittivity and Born charges with their ground state (12 atoms, 75 k-points, further k-points of its own for the field's response): 17 s on 16 vCPUs (AMD EPYC).", "Together these used 12 vCPU-minutes."]}}